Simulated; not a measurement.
{"formula": "MgGeSb2", "space_group": "I-42d", "property": "spin–orbit splittings at the band edges", "method": {"name": "r²SCAN with spin–orbit coupling", "program": "dft", "known_error": "In our tests on 11 semiconductors with no atom heavier than tellurium, r²SCAN's split-off energies were typically 5% under the measured ones (in Carrier and Wei, arXiv:cond-mat/0403409), while its gaps are usually too narrow, and its spin splittings have had only one test against measurement (Sakano et al., arXiv:1205.3005)."}, "notes": ["The bands, and so the gap, were made self-consistent with spin–orbit coupling, with no atom moved.", "Coordinates of k are in the reciprocal axes of the conventional cell.", "The remaining notes are on the crystal's structure and ground state.", "Without spin–orbit coupling, a narrow gap in r²SCAN+rVV10 of a compound of Sb, Te, Hg or Tl can be too wide as well as too narrow.", "With spin–orbit coupling a gap in r²SCAN+rVV10 is usually too narrow, so it needn't be nearer the real one than the gap without."], "values": {"r²SCAN_gap_without_the_coupling_eV": 0.76, "r²SCAN_gap_with_the_coupling_eV": 0.6, "valence_top_at": "near k = (0.01, 0, 0)", "conduction_bottom_at": "Γ", "valence_split_off_energy_eV": 0.64, "valence_spin_splitting_meV": 7, "valence_spin_splitting_coefficient_α_eV_Å": 0.35, "conduction_spin_splitting_meV": 0, "conduction_spin_splitting_coefficient_α_eV_Å": 0.17}, "structure": {"cell": {"a": 6.41, "c": 12.089}, "sites": [["Mg", "4a", 0, 0, 0], ["Ge", "4b", 0, 0, 0.5], ["Sb", "8d", 0.2717, 0.25, 0.125]], "relaxed_in": "r²SCAN+rVV10", "starting_structure": "a calculated one from the Alexandria database"}, "ground_state": {"method": "r²SCAN+rVV10", "program": "dft", "energy_above_hull_meV_per_atom": 94, "magnetic_order": "none"}, "notes_on_the_results": {"notes": ["Without the coupling, the valence edge at Γ has three levels within 196 meV. With it, the second pair of levels there lies 144 meV lower than the first, and the third 729 meV lower. That fits one threefold level which the crystal field has split, with a split-off energy of 639 meV, though the levels' orbitals weren't examined.", "Without the coupling, the conduction edge isn't a threefold level that lies clear of the other bands, so it gets no split-off energy.", "Spins at the valence edge: the band's two branches lie 7.3 meV apart. The edge lies 0.010 Å⁻¹ from Γ, where time reversal makes them meet, and 1.6 meV higher than the band there. Near Γ they part by 2αk, with a linear coefficient α of 0.35 eV Å across [0 0 1] and next to nothing along it. The spins turn the opposite way to k as k goes round the point, in Dresselhaus's pattern. Their component along any one axis makes up at most 50% of their squared length, with each direction of k weighted by its splitting squared. By the same measure, Rashba's pattern makes up 0%.", "Spins at the conduction edge: the band's two branches lie within 1 meV of each other. Near Γ they part by 2αk, with a linear coefficient α of 0.17 eV Å across [0 0 1] and next to nothing along it. The spins turn the opposite way to k as k goes round the point, in Dresselhaus's pattern. Their component along any one axis makes up at most 50% of their squared length, with each direction of k weighted by its splitting squared. By the same measure, Rashba's pattern makes up 0%."]}, "run_times": {"this_property": ["r²SCAN single point, 2 runs (8 atoms): 8 s (36 k-points) and 11 s (147 k-points) on 4 vCPUs (AMD EPYC).", "r²SCAN single point with band energies, 2 runs (8 atoms, 5×5×5 k-mesh): 9 s (bands at 7 k-points) and 21 s (bands at 61 k-points) on 4 vCPUs (AMD EPYC).", "r²SCAN+SOC single point with band energies (8 atoms, 75 k-points, with a search for the band edges over many further k-points): 2.5 min on 16 vCPUs (Intel Xeon).", "Together these used 44 vCPU-minutes."]}}